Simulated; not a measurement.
{"film": "amorphous In–Ga–Zn oxide (In:Ga:Zn = 5:1:3)", "defect": "a doubly ionised oxygen vacancy", "series": "Oxygen vacancies in whole cells of amorphous In–Ga–Zn oxides, from film to film", "method": "Plane-wave PAW DFT in our DFT code, at the one k-point (¼, ¼, ¼) and at the film's own fixed lattice. r²SCAN found the structures, with the middle of a smooth cutoff at 330 eV in the searches and then at 540 eV. HSE06, DD-PBE0 and HISS are single points at those structures, at 510 eV. DD-PBE0 has 1/ε∞ = 0.255 of exact exchange, by the film's calculated ε∞, and HISS is a double range-separated hybrid. An even number of electrons was relaxed without spin, and then tested for a lower magnetic state in r²SCAN, but not in the hybrids. \"HSE06, relaxed\" has each structure converged again in HSE06. The search alone was at the k-point (½, ½, ½). A site is named by the metals about its O in the perfect film. A vacancy's site is the O's place that is left over when all O are matched to those by the least movement. The vacancy was relaxed at every O, and again with each near O halfway into it. Further starts came from a learned potential, which relaxed nine hard shakes at every O, and annealed the 16 lowest sites for 16 ps at up to 900 K. The neutral vacancy was relaxed at every O and about the lowest ionised forms, with metals drawn together, but had no anneal of its own, which may raise the level. A neutral form counts only if it keeps its electrons, though one that gives them to the conduction band may lie lower. A minimum or a hop wasn't kept if its atoms that move over 0.5 Å (16 or more, for a neutral form) form a chain across the cell, and so join their own images. A glass can relax for good when it's disturbed. So at low or limiting minima the defect was undone and the film relaxed, and any gain of over 0.05 eV was added back there, and at each minimum that is nearer to that film than to the first. That test can miss a gain, so a low site may still owe some of its depth to one. It can also find a gain that a form hadn't taken, which puts that form too high. A vacancy's O was put back in its own place and in other holes, 24 of them for the lowest sites. A minimum's chain across the cell was counted from the first film. But once the search had ended, up to two refused minima of charge +2 were tested further, if they lay over 0.05 eV under the lowest and had no chain as counted from a film that had relaxed for good. Each was kept if it stayed that low after more tests for a gain, and also after allowing for its change against plain vacancies in a cell four times as large. A gain that those tests found was also added back at any kept minimum that is nearer to its film than to every earlier one. The table's energies are r²SCAN single points at 540 eV on the search's structures. An O's lowest minimum may also be one that the search for hops came upon, and the low sites were searched hardest. The cell's lowest were relaxed again at 540 eV. A linear fit of ours, of the hybrids' energies to interatomic distances, then picked any further minima of charge +2 that a hybrid might put under the lowest, and up to three of those were converged too. One was passed over if it lay in another relaxed film, or if its own or a neighbour's undoing showed a gain in r²SCAN, or by that fit one of over half its depth in a hybrid. No value is the fit's. A formation energy has the Fermi level at the same method's conduction edge, with the atoms at rest, counts O from ½O₂ and H from ½H₂, and has Kumagai and Oba's correction for a charge's images, as the mean over the cell's converged structures at that charge. The level is the Fermi level at which the lowest forms that were found at the two charges tie, wherever they lie in the cell. It's counted from that edge, so one in the gap is negative. Lengths, charges and harmonic wavenumbers are r²SCAN's. In, Ga and Zn count as bonded to O within 2.65, 2.35 and 2.5 Å, and to H within 2.45, 2.2 and 2.25. A bond to O is broken or made if it passes that by 0.15 Å on both sides.", "film's_making": "The film is modelled by 6 cubic, periodic and stoichiometric cells of 168 atoms, with no surface and no hydrogen of their own. A learned potential cooled each from a melt, at 10 K/ps from 1,900 to 700 K, at no pressure. 2 more of this film's cells were dropped for beginning to crystallise. r²SCAN relaxed the cells to zero pressure, though a cube keeps a shear stress of about 1 GPa, and aged them: it put a vacancy (neutral, and +2) or a proton at each O, or a hydride beside each metal atom, relaxed, undid that and relaxed again, and kept any form that was over 0.04 eV lower with no O–O or metal–metal bond. A wider search can still find lower ones. A sputtered or ALD film isn't made so, and its structure may differ.", "known_errors": "In six cells of different compositions, r²SCAN's search for the ionised vacancy went on with more starts at every O, about 65% more hops and a longer anneal at 1,000 K, which lowered the lowest site in two, by 0.05 and 0.15 eV (2 and 10% of the long-range barrier). None of those cells was of lowered density. A minimum that is nearer to several relaxed films than to the first takes the greatest of their gains, which may be too much. At the search's own sites every method takes r²SCAN's gain, which the lowest has in about a third of the cells. Some of a site's depth in a hybrid may be a gain of the film's that r²SCAN lacks. The remaining tests were of defects at single sites in such films. Forms in five compositions were relaxed again in cells eight times as large, in r²SCAN at the lower cutoff and with no new search. Some bare vacancies then gave their electrons to the band, and fell by 0.4 to 1.5 eV (30% of r²SCAN's gap or more), so the small cell can hold forms that a film wouldn't. They were all three neutral ones whose filled level lay within 0.3 eV of the conduction edge, three of 13 from there to 0.7, and seven of nine at +1 within 0.6, but none of 13 deeper forms. With electrons kept at the defect, 39 levels moved by 0.05 eV (root mean square; 4% of that gap), and 81 formation energies by 0.06, but 20 others, in which more than five atoms move over 0.5 Å, by 0.18 (15%). At the same structures, 16 r²SCAN levels differed in VASP by 0.04 eV, and 40 formation energies by 0.07 (root mean squares; 3 and 5% of the gap). From each method's conduction edge, 29 levels lay on average 0.57 eV higher in r²SCAN than in the RPA with G₀W₀'s edge, and 0.40 higher in HSE06 (19 and 14% of G₀W₀'s gap). DD-PBE0's and HISS's differed from the RPA's by 2 and 5% of it (root mean squares), though their gaps are 17% wider.", "lab_check": "We found no measured thermodynamic level or formation energy of this defect in an amorphous film, so those and their trends with composition are unchecked. In crystalline ZnO, each method makes the vacancy deep, with no stable +1 charge, as is observed. Its filled level's depth there was 32% (1.0 eV) less than its absorption peak's energy in HSE06, which misses our bar of 0.8 eV, and 9 to 11% less in DD-PBE0 and HISS. With no bar set, 53 neutral vacancies' filled levels in amorphous InGaZnO₄ were compared with the mean optical depths of states in two sorts of transistor, which were put down to vacancies only by comparison with DFT. On average HSE06's were 17 and 31% too shallow, DD-PBE0's 36 and 13% too deep, and HISS's within 15%. HSE06's gap of amorphous InGaZnO₄ is 21% under measured ones, and DD-PBE0's and HISS's are 8 to 9% over.", "cell": {"name": "cell 2", "atoms": "In40 Ga8 Zn24 O96", "side_Å": 12.97, "film's_density_g/cm³": 6.31, "defects_per_cm³": "5e+20"}, "table_in_r²SCAN": {"columns": "the O that was taken out and its metals; after a plain relaxation, the O whose place is vacant, the furthest move of an atom in Å and the energy; and the energy of the lowest minimum that was found with the first O's place vacant. Energies are in eV, over the table's lowest.", "rows": ["72 In3Zn2 72 0.9 1.99 1.99", "73 Ga2Zn2 73 0.9 2.89 2.89", "74 In3Zn 74 0.7 1.25 0.92", "75 In2Zn 75 0.9 1.41 1.41", "76 InZn3 76 0.6 1.79 1.79", "77 In2Zn3 77 0.9 1.03 0.97", "78 In2Zn2 78 0.4 2.93 2.93", "79 InGaZn 79 1.0 0.47 0.28", "80 In3Ga 80 1.1 1.82 1.43", "81 In3 81 1.2 1.31 1.31", "82 InZn2 82 1.0 1.86 1.55", "83 In2Ga 83 0.7 3.18 2.50", "84 In3 84 0.9 2.35 2.35", "85 In2Ga 85 1.2 1.07 0.77", "86 In3 86 0.7 1.11 0.98", "87 In3Zn 87 1.0 1.43 1.37", "88 In4 88 1.1 2.22 2.18", "89 In2GaZn 89 1.0 2.14 1.65", "90 In2Zn2 90 1.4 0.40 0.22", "91 InZn3 91 0.8 1.99 1.96", "92 In2Ga 118 2.9 1.64 2.46", "93 Ga2Zn 93 1.2 2.96 2.96", "94 In3Zn 94 0.5 1.25 1.19", "95 In3Zn2 146 2.4 1.70 none", "96 In3Zn 129 2.0 0.56 0.34", "97 In3Zn2 97 0.6 1.40 1.35", "98 In2Zn2 98 0.7 1.30 0.00", "99 In2Ga 99 0.5 2.89 2.89", "100 InGaZn 100 0.8 1.85 1.45", "101 In2Zn2 101 0.6 2.03 2.03", "102 In3Zn 102 1.1 0.80 0.80", "103 In3Zn 149 1.9 1.37 1.70", "104 GaZn3 104 1.6 1.70 1.18", "105 In3Zn 105 0.9 2.16 2.16", "106 In4 106 0.5 1.98 1.93", "107 InGaZn 107 1.3 1.52 0.72", "108 In4 108 0.6 2.24 2.20", "109 In3Zn 109 1.0 1.62 1.62", "110 In2Zn2 110 0.7 2.42 2.23", "111 In2Zn2 111 1.4 0.99 0.96", "112 In3Zn 112 1.4 1.95 1.95", "113 In2GaZn 152 2.6 1.49 none", "114 In3 114 0.4 1.05 1.04", "115 In2GaZn 116 1.9 2.42 none", "116 In3Ga 116 1.1 2.13 2.13", "117 In3Zn 117 1.2 1.28 1.28", "118 In3 118 0.8 1.39 1.15", "119 In3 119 1.0 1.41 1.41", "120 In3Zn 118 2.2 1.39 1.64", "121 In4 147 3.0 1.06 1.50", "122 GaZn2 122 1.7 1.33 1.33", "123 In3Zn 123 0.5 2.08 1.80", "124 In3 124 0.8 1.81 1.81", "125 InGa2 125 1.3 1.78 1.78", "126 In3Zn 155 2.4 0.81 0.52", "128 In2Zn2 128 1.3 1.33 1.33", "129 In4 129 1.0 0.56 0.34", "130 In2Zn2 130 1.1 1.98 1.06", "131 In3 86 1.5 0.98 0.75", "132 In3Zn 132 1.2 2.30 2.30", "133 In4 87 2.4 1.43 1.49", "134 In3Zn 134 1.0 2.12 2.12", "135 In4 135 0.7 1.88 1.88", "136 In2Zn2 136 1.1 1.70 1.56", "137 In4 137 0.4 2.26 2.22", "138 GaZn2 138 1.4 0.78 0.57", "139 In3Zn 139 0.5 1.64 1.64", "140 In2Zn2 140 0.7 1.71 1.71", "141 In3 161 1.7 1.35 none", "142 In2Zn2 142 0.9 2.72 2.72", "143 In3Zn 143 1.1 1.58 1.58", "144 InGaZn2 144 0.9 2.01 1.72", "145 In2Zn2 145 0.9 2.46 2.11", "146 In3Zn 146 0.8 1.65 1.58", "147 In2Zn 147 0.7 1.06 1.06", "148 InZn2 148 1.0 1.02 0.59", "149 In3 149 0.9 1.70 1.37", "150 In3Ga 150 1.3 2.14 2.14", "151 GaZn2 151 0.6 3.57 3.23", "152 InGaZn2 152 0.7 2.26 1.49", "153 In2Zn2 153 0.9 3.10 2.28", "154 In2Ga 154 1.2 0.35 0.35", "155 In3Zn 155 0.9 0.81 0.26", "156 InZn3 156 0.6 1.21 0.51", "157 In3Zn 157 0.6 1.35 1.25", "158 InGaZn2 158 1.4 2.30 2.30", "159 In3 159 0.5 2.04 2.04", "160 InGaZn 147 2.3 1.06 2.85", "161 In2Zn2 148 2.2 1.12 1.03", "162 In3Zn 162 0.8 0.81 0.19", "163 InGa2Zn 163 1.1 2.98 2.98", "164 In3Zn 162 2.5 1.82 2.28", "165 In3Zn 165 0.6 2.10 2.10", "166 In3Zn 166 1.0 1.45 0.90", "167 In2Ga 96 1.5 0.98 0.46"], "after_a_plain_relaxation": {"mean_eV": 1.68, "standard_deviation_eV": 0.66, "mean_by_metals_eV": {"InGaZn": "1.23 at 4 sites", "In3Zn": "1.48 at 24 sites", "In3": "1.50 at 11 sites", "InZn3": "1.66 at 3 sites", "In2Ga": "1.68 at 6 sites", "In3Zn2": "1.70 at 3 sites", "In4": "1.70 at 8 sites", "In2Zn2": "1.87 at 14 sites", "GaZn2": "1.89 at 3 sites", "In2GaZn": "2.02 at 3 sites", "In3Ga": "2.03 at 3 sites", "InGaZn2": "2.19 at 3 sites"}}}, "O_whose_plain_relaxation_failed_or_spanned_the_cell": {"InGaZn": 1}, "cell's_gap_eV": {"r²SCAN": 1.18, "HSE06": 2.23, "DD-PBE0": 2.97, "HISS": 3.12, "HSE06, relaxed": 2.28}, "lowest_at_charge_+2": [{"site": "O 98 (In2Zn2)", "its_metals_in_the_perfect_film_(and_how_many_O_each_has)": "Zn at 1.95 Å (4 O), Zn at 2.05 Å (5 O), In at 2.15 Å (5 O), In at 2.19 Å (6 O)", "film's_change": {"furthest_move": "O by 2.15 Å", "move_over_0.5_Å": "13 O, 7 Zn, 1 Ga and 6 In", "bonds_broken": "7 In–O, 1 Ga–O and 9 Zn–O", "bonds_made": "9 In–O, 1 Ga–O and 7 Zn–O"}, "atoms_within_3.5_Å_xyz": "O 0.98 -0.01 1.29; O -1.80 -1.20 -0.10; Zn 1.13 1.86 0.65; In -1.06 -0.71 1.94; Zn -1.44 -0.03 -1.87; In 1.68 -1.74 0.33; O -1.85 1.71 -1.13; Zn 1.74 0.59 -2.10; O 1.28 2.27 -1.23; O 0.16 -0.34 -2.96; O -0.01 -2.54 1.66; O 2.91 -0.53 -0.91; O 0.75 -2.85 -1.22; O -2.54 0.98 1.67; O -0.31 2.97 1.47; In -1.15 -3.23 -0.08; O -0.39 0.80 3.36", "formation_energy_eV": {"r²SCAN": 1.16}, "notes": ["The site and the change that are given are counted from the first film, by which this form spans the cell. It lies nearer to a film that has itself relaxed, in which it's the vacancy of an O on In3Zn, 8.4 Å from that site, and moves 3 atoms by over 0.5 Å. It was kept after the search had ended, so no hop from it or neutral form about it was tried, and the barrier and D take the search's way across, which wasn't sought in its own film.", "In r²SCAN at the search's settings it lies 0.17 eV (13% of the long-range barrier) under the lowest site that the search kept. Relaxed again in a cell four times as large, where its form may change, it falls by 0.03 eV (2%) against plain vacancies, which isn't included.", "Its own film has gained 0.15 eV in the search's r²SCAN, and at the higher cutoffs 0.17 eV in r²SCAN, 0.08 eV in HSE06, 0.07 eV in DD-PBE0 and −0.04 eV in HISS. Each method had its own gain added back, with HSE06's for relaxed HSE06. A further 0.10 eV was added in every method, for a lower film that its own or another minimum's test found. For D that gain is a free energy, with both films' vibrations, and is never under zero. The search's own sites lack those corrections, so their shares of the time don't quite compare, and for D at the edge the neutral form has the vibrations of the lowest of them."]}, {"site": "O 162 (In3Zn)", "its_metals_in_the_perfect_film_(and_how_many_O_each_has)": "Zn at 1.92 Å (4 O), In at 2.13 Å (5 O), In at 2.23 Å (5 O), In at 2.48 Å (6 O)", "film's_change": {"furthest_move": "Ga by 1.27 Å", "move_over_0.5_Å": "1 Ga, 3 Zn, 4 O and 1 In", "bonds_broken": "1 In–O, 1 Ga–O and 4 Zn–O", "bonds_made": "3 In–O, 1 Ga–O and 4 Zn–O"}, "atoms_within_3.5_Å_xyz": "In 0.12 1.23 -2.03; O -1.76 -0.75 -1.42; O -1.18 1.99 -0.62; O 1.96 0.94 -1.05; O 0.04 0.27 2.42; Zn -1.60 -2.27 -0.26; Zn 0.54 -1.72 2.16; In -1.07 2.01 1.66; In 2.83 -0.72 -0.13; Zn 1.86 1.25 2.26; O 0.99 2.75 1.36; O 2.08 -2.25 1.02; O -0.99 -2.75 1.57; In -3.14 0.70 -0.84", "formation_energy_eV": {"r²SCAN": 1.33, "HSE06": 1.53, "DD-PBE0": 2.2, "HISS": 2.76, "HSE06, relaxed": 1.6}}, {"site": "O 90 (In2Zn2)", "film's_change": {"furthest_move": "Zn by 1.44 Å", "move_over_0.5_Å": "5 Zn, 10 O, 1 In and 1 Ga", "bonds_broken": "2 In–O and 6 Zn–O", "bonds_made": "4 In–O and 6 Zn–O"}, "atoms_within_3.5_Å_xyz": "O -1.38 -0.83 0.97; Zn -1.30 1.40 -0.08; Zn -1.08 -1.33 -0.89; O 0.16 2.03 1.04; O 2.18 -0.05 -1.17; O -1.71 0.39 -1.76; In 0.16 -1.22 2.32; In 2.24 1.37 0.41; O 2.01 -0.04 1.96; O 0.37 -2.52 -1.39; O 1.36 -2.68 1.16; In 2.39 -2.06 -0.81; O -3.13 1.32 0.60; Ga -3.12 -0.26 1.48", "formation_energy_eV": {"r²SCAN": 1.4, "HSE06": 1.54, "DD-PBE0": 2.21, "HISS": 2.71, "HSE06, relaxed": 1.53}, "notes": ["Converging it again in HSE06 moved an atom by 0.5 Å, to the same structure as another site, so the two count once in relaxed HSE06."]}], "lowest_at_charge_0,_from_216_starts": [{"site": "O 134 (In3Zn)", "trapped_electrons": {"of_the_highest_filled_level": "In with 3 O has 17% (and gains 0.67 e), In with 4 O has 12% (and gains 0.46 e)", "closest_of_those_metals": "In–In at 2.70 Å, against 3.41 in the perfect film"}, "film's_change": {"furthest_move": "Zn by 0.79 Å", "move_over_0.5_Å": "1 Zn, 1 O and 1 In", "bonds_broken": "1 In–O", "bonds_made": "1 In–O and 1 Zn–O"}, "formation_energy_eV": {"r²SCAN": 2.52, "HSE06": 2.27, "DD-PBE0": 2.29, "HISS": 2.64, "HSE06, relaxed": 2.27}}, {"site": "O 147 (In2Zn)", "trapped_electrons": {"of_the_highest_filled_level": "In with 4 O has 23% (and gains 0.70 e), In with 5 O has 12% (and gains 0.35 e)", "closest_of_those_metals": "In–In at 3.05 Å, against 3.71 in the perfect film"}, "film's_change": {"furthest_move": "In by 0.47 Å"}, "formation_energy_eV": {"r²SCAN": 2.56, "HSE06": 2.38, "DD-PBE0": 2.41, "HISS": 2.84, "HSE06, relaxed": 2.38}}], "level_(+2/0)_from_the_conduction_edge_eV": {"r²SCAN": 0.68, "HSE06": 0.56, "DD-PBE0": 0.25, "HISS": 0.36, "HSE06, relaxed": 0.54}, "methods_agree_on_its_sign": true, "notes": ["The defect was undone at 83 minima of charge +2, and gains of up to 0.56 eV were added back at 224 of all 660."], "run_times": ["rough r²SCAN relaxations of a search, in our DFT code, 118 runs (167 atoms): 334 to 2,071 s each on 4 vCPUs (AMD EPYC, Intel Xeon).", "relaxations with a learned potential, and not DFT, 2 runs (167 atoms): 70 to 74 s each on one shared H100.", "anneals by molecular dynamics, and relaxations with a learned potential, and not DFT, 2 runs (167 atoms): 221 to 259 s each on one shared H100.", "r²SCAN single points at the search's sites, with the search for lower states, in our DFT code, 7 runs (167 atoms): 13 to 113 s each on one H100.", "r²SCAN relaxation and single point, in our DFT code, 12 runs (167 to 168 atoms): 144 to 766 s each on 8 vCPUs (AMD EPYC, Intel Xeon).", "single points in HSE06, DD-PBE0, HISS, with the search for lower states, in our DFT code, 21 runs (167 to 168 atoms): 39 to 73 s each on one H100.", "HSE06 relaxation and single point, in our DFT code, 10 runs (167 atoms): 22 to 36 s each on one H100.", "single points in HSE06, DD-PBE0, HISS, with the search for lower states, in our DFT code (168 atoms): 52 s on one H200.", "HSE06 relaxation and single point, in our DFT code (168 atoms): 25 s on one H200.", "rough r²SCAN relaxations of a search, in our DFT code (168 atoms): 31 s on 8 vCPUs (AMD EPYC).", "single points in r²SCAN, HSE06, DD-PBE0, HISS, with the search for lower states, in our DFT code (168 atoms): 128 s on one H200.", "single points in HSE06, with the search for lower states, in our DFT code (168 atoms): 43 s on one H200.", "the whole cell's rough r²SCAN force constants, by finite differences, in our DFT code, 20 runs (167 to 168 atoms): 134 to 212 s each on one H100.", "r²SCAN saddle search and single point, in our DFT code, 10 runs (167 atoms): 179 to 843 s each on 8 vCPUs (AMD EPYC, Intel Xeon).", "HSE06 saddle search and single point, in our DFT code, 10 runs (167 atoms): 30 to 50 s each on one H100.", "the molecule O₂ in each method, in our DFT code (2 atoms): 43 s on one H200."]}